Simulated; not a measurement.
{"series": "the O vacancy + H₂ → 2 H on its cations, at the vacancy that O207 leaves in a stack of Al₂O₃ on Al₀.₂₅Ga₀.₇₅N(0001), and in stacks of the same bonding, by the channel's share of Al", "what_changes": "the channel's share of Al", "about": "These values are gathered from the members' own records, and the series may have further members that aren't given here. A pair of members is compared in the methods that have both. The methods disagree on it if two put it in opposite orders, each by more than any stated margin, and it's otherwise too close to tell if one is within that margin. Signs are counted likewise. A percentage is null where the mean size is within the margin. Agreement between methods doesn't show that they're right.", "quantities": [{"quantity": "the barrier from the start, in eV", "methods_and_checks": [{"for": ["0%: a vacancy of O, with GaN"], "about": "Plane-wave PAW DFT, with waves that fade out about a cutoff of 510 eV and end at 561, the one k-point (¼, ¼, ¼) and 0.01 eV of Gaussian smearing. A learned potential proposed each route, and r²SCAN and HSE06 each relaxed its ends and its elastic band, unless a member's note says otherwise. The other hybrids are single points on HSE06's path, and the other functionals on r²SCAN's. Each member has its own lowest route, so the partner atoms can differ, as well as what the series changes. A route has a start and an end. Each is this route's own local minimum, with the reactants or the products side by side, and their lowest form can lie well under it. A site alone was relaxed once from the clean stack's structure, with no search for lower forms. Against 10 measured activation energies of H₂'s reaction with dangling bonds and of the H's loss, with zero-point terms, HSE06 was 0.35 eV off on average (16% of their size). That missed our marks, but beat predicting no change between like cases. The others' mean misses were: HISS 0.36 eV (17%), r²SCAN 0.39 eV (18%). At the Si and Ge of a channel, its barriers counted from H₂ in the gas were on average 0.33 eV too low (21%), and its energies to free an H atom 0.48 eV too high (18%). Some of the measured barriers count from H₂ dissolved in the oxide, which could move that first error by 0.1 eV (6%) either way. Those are all in Si, SiGe, SiC or SiO₂, and no other material's, passivant's or step's energy was checked. On Al₂O₃ on GaN(0001): The disorder of so small a cell leaves a built-in field of about 0.9 V/nm in the film, in HSE06, which shifts its levels with depth. The Al₂O₃ has partly ordered, following the crystal, with its O in five planes, so it is no true glass, though its band edges are taken as the glass's."}, {"for": ["25%: a vacancy of O, with Al₀.₂₅Ga₀.₇₅N"], "about": "Plane-wave PAW DFT, with waves that fade out about a cutoff of 510 eV and end at 561, the one k-point (¼, ¼, ¼) and 0.01 eV of Gaussian smearing. A learned potential proposed each route, and r²SCAN and HSE06 each relaxed its ends and its elastic band, unless a member's note says otherwise. The other hybrids are single points on HSE06's path, and the other functionals on r²SCAN's. Each member has its own lowest route, so the partner atoms can differ, as well as what the series changes. A route has a start and an end. Each is this route's own local minimum, with the reactants or the products side by side, and their lowest form can lie well under it. A site alone was relaxed once from the clean stack's structure, with no search for lower forms. Against 10 measured activation energies of H₂'s reaction with dangling bonds and of the H's loss, with zero-point terms, HSE06 was 0.35 eV off on average (16% of their size). That missed our marks, but beat predicting no change between like cases. The others' mean misses were: HISS 0.36 eV (17%), r²SCAN 0.39 eV (18%). At the Si and Ge of a channel, its barriers counted from H₂ in the gas were on average 0.33 eV too low (21%), and its energies to free an H atom 0.48 eV too high (18%). Some of the measured barriers count from H₂ dissolved in the oxide, which could move that first error by 0.1 eV (6%) either way. Those are all in Si, SiGe, SiC or SiO₂, and no other material's, passivant's or step's energy was checked. On Al₂O₃ on Al₀.₂₅Ga₀.₇₅N(0001): The disorder of so small a cell leaves a built-in field of about 0.6 V/nm in the film, in HSE06, which shifts its levels with depth. The Al₂O₃ has partly ordered, following the crystal, with its O in five planes, so it is no true glass, though its band edges are taken as the glass's."}], "members": [{"member": "0%: a vacancy of O, with GaN", "HSE06": 1.05, "HISS": 1.1, "r²SCAN": 0.98, "r²SCAN+rVV10": 0.99, "RPBE": 1.08}, {"member": "25%: a vacancy of O, with Al₀.₂₅Ga₀.₇₅N", "note": "In HSE06 the program warned that an end may lie above its minimum, which would make the barrier from it too low. In HSE06 the path passes a well of at least 0.21 eV, so it is more than one step, and only one of its tops was climbed. In HSE06 the path dips at least 0.21 eV under its start on that side of the top, so the barrier from that dip is higher. In r²SCAN another route's end, with the products placed otherwise, lies 0.07 eV under this one's, so the barrier from there is that much higher.", "HSE06": 0.52, "HISS": 0.5, "r²SCAN": 0.72, "r²SCAN+rVV10": 0.72, "RPBE": 0.79}], "agreement": {"margin": 0.05, "all methods": {"on_each_member's_sign": {"agree": 2, "disagree": 0}, "on_each_pair's_order": {"agree": 1, "disagree": 0}}, "HISS against HSE06": {"on_each_member's_sign": {"agree": 2, "disagree": 0}, "on_each_pair's_order": {"agree": 1, "disagree": 0}, "mean_difference": 0.015, "mean_absolute_difference_as_percent_of_the_mean_size": 4.5, "mean_absolute_difference_in_changes_between_members_as_percent_of_their_mean_size": 13.2}, "r²SCAN against HSE06": {"on_each_member's_sign": {"agree": 2, "disagree": 0}, "on_each_pair's_order": {"agree": 1, "disagree": 0}, "mean_difference": 0.065, "mean_absolute_difference_as_percent_of_the_mean_size": 17.2, "mean_absolute_difference_in_changes_between_members_as_percent_of_their_mean_size": 50.9}, "r²SCAN+rVV10 against HSE06": {"on_each_member's_sign": {"agree": 2, "disagree": 0}, "on_each_pair's_order": {"agree": 1, "disagree": 0}, "mean_difference": 0.07, "mean_absolute_difference_as_percent_of_the_mean_size": 16.6, "mean_absolute_difference_in_changes_between_members_as_percent_of_their_mean_size": 49.1}, "RPBE against HSE06": {"on_each_member's_sign": {"agree": 2, "disagree": 0}, "on_each_pair's_order": {"agree": 1, "disagree": 0}, "mean_difference": 0.15, "mean_absolute_difference_as_percent_of_the_mean_size": 19.1, "mean_absolute_difference_in_changes_between_members_as_percent_of_their_mean_size": 45.3}}}, {"quantity": "the reverse barrier, in eV", "methods_and_checks": [{"for": ["0%: a vacancy of O, with GaN"], "about": "Plane-wave PAW DFT, with waves that fade out about a cutoff of 510 eV and end at 561, the one k-point (¼, ¼, ¼) and 0.01 eV of Gaussian smearing. A learned potential proposed each route, and r²SCAN and HSE06 each relaxed its ends and its elastic band, unless a member's note says otherwise. The other hybrids are single points on HSE06's path, and the other functionals on r²SCAN's. Each member has its own lowest route, so the partner atoms can differ, as well as what the series changes. A route has a start and an end. Each is this route's own local minimum, with the reactants or the products side by side, and their lowest form can lie well under it. A site alone was relaxed once from the clean stack's structure, with no search for lower forms. Against 10 measured activation energies of H₂'s reaction with dangling bonds and of the H's loss, with zero-point terms, HSE06 was 0.35 eV off on average (16% of their size). That missed our marks, but beat predicting no change between like cases. The others' mean misses were: HISS 0.36 eV (17%), r²SCAN 0.39 eV (18%). At the Si and Ge of a channel, its barriers counted from H₂ in the gas were on average 0.33 eV too low (21%), and its energies to free an H atom 0.48 eV too high (18%). Some of the measured barriers count from H₂ dissolved in the oxide, which could move that first error by 0.1 eV (6%) either way. Those are all in Si, SiGe, SiC or SiO₂, and no other material's, passivant's or step's energy was checked. On Al₂O₃ on GaN(0001): The disorder of so small a cell leaves a built-in field of about 0.9 V/nm in the film, in HSE06, which shifts its levels with depth. The Al₂O₃ has partly ordered, following the crystal, with its O in five planes, so it is no true glass, though its band edges are taken as the glass's."}, {"for": ["25%: a vacancy of O, with Al₀.₂₅Ga₀.₇₅N"], "about": "Plane-wave PAW DFT, with waves that fade out about a cutoff of 510 eV and end at 561, the one k-point (¼, ¼, ¼) and 0.01 eV of Gaussian smearing. A learned potential proposed each route, and r²SCAN and HSE06 each relaxed its ends and its elastic band, unless a member's note says otherwise. The other hybrids are single points on HSE06's path, and the other functionals on r²SCAN's. Each member has its own lowest route, so the partner atoms can differ, as well as what the series changes. A route has a start and an end. Each is this route's own local minimum, with the reactants or the products side by side, and their lowest form can lie well under it. A site alone was relaxed once from the clean stack's structure, with no search for lower forms. Against 10 measured activation energies of H₂'s reaction with dangling bonds and of the H's loss, with zero-point terms, HSE06 was 0.35 eV off on average (16% of their size). That missed our marks, but beat predicting no change between like cases. The others' mean misses were: HISS 0.36 eV (17%), r²SCAN 0.39 eV (18%). At the Si and Ge of a channel, its barriers counted from H₂ in the gas were on average 0.33 eV too low (21%), and its energies to free an H atom 0.48 eV too high (18%). Some of the measured barriers count from H₂ dissolved in the oxide, which could move that first error by 0.1 eV (6%) either way. Those are all in Si, SiGe, SiC or SiO₂, and no other material's, passivant's or step's energy was checked. On Al₂O₃ on Al₀.₂₅Ga₀.₇₅N(0001): The disorder of so small a cell leaves a built-in field of about 0.6 V/nm in the film, in HSE06, which shifts its levels with depth. The Al₂O₃ has partly ordered, following the crystal, with its O in five planes, so it is no true glass, though its band edges are taken as the glass's."}], "members": [{"member": "0%: a vacancy of O, with GaN", "HSE06": 2.15, "HISS": 2.38, "r²SCAN": 2.14, "r²SCAN+rVV10": 2.11, "RPBE": 1.92}, {"member": "25%: a vacancy of O, with Al₀.₂₅Ga₀.₇₅N", "note": "In HSE06 the program warned that an end may lie above its minimum, which would make the barrier from it too low. In HSE06 the path passes a well of at least 0.21 eV, so it is more than one step, and only one of its tops was climbed. In HSE06 the path dips at least 0.21 eV under its start on that side of the top, so the barrier from that dip is higher. In r²SCAN another route's end, with the products placed otherwise, lies 0.07 eV under this one's, so the barrier from there is that much higher.", "HSE06": 1.81, "HISS": 1.99, "r²SCAN": 2.09, "r²SCAN+rVV10": 2.06, "RPBE": 1.86}], "agreement": {"margin": 0.05, "all methods": {"on_each_member's_sign": {"agree": 2, "disagree": 0}, "on_each_pair's_order": {"agree": 0, "disagree": 0, "too_close_to_tell": 1}}, "HISS against HSE06": {"on_each_member's_sign": {"agree": 2, "disagree": 0}, "on_each_pair's_order": {"agree": 1, "disagree": 0}, "mean_difference": 0.205, "mean_absolute_difference_as_percent_of_the_mean_size": 10.4, "mean_absolute_difference_in_changes_between_members_as_percent_of_their_mean_size": 14.7}, "r²SCAN against HSE06": {"on_each_member's_sign": {"agree": 2, "disagree": 0}, "on_each_pair's_order": {"agree": 0, "disagree": 0, "too_close_to_tell": 1}, "mean_difference": 0.135, "mean_absolute_difference_as_percent_of_the_mean_size": 7.3, "mean_absolute_difference_in_changes_between_members_as_percent_of_their_mean_size": 85.3}, "r²SCAN+rVV10 against HSE06": {"on_each_member's_sign": {"agree": 2, "disagree": 0}, "on_each_pair's_order": {"agree": 0, "disagree": 0, "too_close_to_tell": 1}, "mean_difference": 0.105, "mean_absolute_difference_as_percent_of_the_mean_size": 7.3, "mean_absolute_difference_in_changes_between_members_as_percent_of_their_mean_size": 85.3}, "RPBE against HSE06": {"on_each_member's_sign": {"agree": 2, "disagree": 0}, "on_each_pair's_order": {"agree": 1, "disagree": 0}, "mean_difference": -0.09, "mean_absolute_difference_as_percent_of_the_mean_size": 7.1, "mean_absolute_difference_in_changes_between_members_as_percent_of_their_mean_size": 82.4}}}, {"quantity": "the reaction energy, in eV", "methods_and_checks": [{"for": ["0%: a vacancy of O, with GaN"], "about": "Plane-wave PAW DFT, with waves that fade out about a cutoff of 510 eV and end at 561, the one k-point (¼, ¼, ¼) and 0.01 eV of Gaussian smearing. A learned potential proposed each route, and r²SCAN and HSE06 each relaxed its ends and its elastic band, unless a member's note says otherwise. The other hybrids are single points on HSE06's path, and the other functionals on r²SCAN's. Each member has its own lowest route, so the partner atoms can differ, as well as what the series changes. A route has a start and an end. Each is this route's own local minimum, with the reactants or the products side by side, and their lowest form can lie well under it. A site alone was relaxed once from the clean stack's structure, with no search for lower forms. Against 10 measured activation energies of H₂'s reaction with dangling bonds and of the H's loss, with zero-point terms, HSE06 was 0.35 eV off on average (16% of their size). That missed our marks, but beat predicting no change between like cases. The others' mean misses were: HISS 0.36 eV (17%), r²SCAN 0.39 eV (18%). At the Si and Ge of a channel, its barriers counted from H₂ in the gas were on average 0.33 eV too low (21%), and its energies to free an H atom 0.48 eV too high (18%). Some of the measured barriers count from H₂ dissolved in the oxide, which could move that first error by 0.1 eV (6%) either way. Those are all in Si, SiGe, SiC or SiO₂, and no other material's, passivant's or step's energy was checked. On Al₂O₃ on GaN(0001): The disorder of so small a cell leaves a built-in field of about 0.9 V/nm in the film, in HSE06, which shifts its levels with depth. The Al₂O₃ has partly ordered, following the crystal, with its O in five planes, so it is no true glass, though its band edges are taken as the glass's."}, {"for": ["25%: a vacancy of O, with Al₀.₂₅Ga₀.₇₅N"], "about": "Plane-wave PAW DFT, with waves that fade out about a cutoff of 510 eV and end at 561, the one k-point (¼, ¼, ¼) and 0.01 eV of Gaussian smearing. A learned potential proposed each route, and r²SCAN and HSE06 each relaxed its ends and its elastic band, unless a member's note says otherwise. The other hybrids are single points on HSE06's path, and the other functionals on r²SCAN's. Each member has its own lowest route, so the partner atoms can differ, as well as what the series changes. A route has a start and an end. Each is this route's own local minimum, with the reactants or the products side by side, and their lowest form can lie well under it. A site alone was relaxed once from the clean stack's structure, with no search for lower forms. Against 10 measured activation energies of H₂'s reaction with dangling bonds and of the H's loss, with zero-point terms, HSE06 was 0.35 eV off on average (16% of their size). That missed our marks, but beat predicting no change between like cases. The others' mean misses were: HISS 0.36 eV (17%), r²SCAN 0.39 eV (18%). At the Si and Ge of a channel, its barriers counted from H₂ in the gas were on average 0.33 eV too low (21%), and its energies to free an H atom 0.48 eV too high (18%). Some of the measured barriers count from H₂ dissolved in the oxide, which could move that first error by 0.1 eV (6%) either way. Those are all in Si, SiGe, SiC or SiO₂, and no other material's, passivant's or step's energy was checked. On Al₂O₃ on Al₀.₂₅Ga₀.₇₅N(0001): The disorder of so small a cell leaves a built-in field of about 0.6 V/nm in the film, in HSE06, which shifts its levels with depth. The Al₂O₃ has partly ordered, following the crystal, with its O in five planes, so it is no true glass, though its band edges are taken as the glass's."}], "members": [{"member": "0%: a vacancy of O, with GaN", "HSE06": -1.1, "HISS": -1.28, "r²SCAN": -1.16, "r²SCAN+rVV10": -1.12, "RPBE": -0.84}, {"member": "25%: a vacancy of O, with Al₀.₂₅Ga₀.₇₅N", "note": "In HSE06 the program warned that an end may lie above its minimum, which would make the barrier from it too low. In HSE06 the path passes a well of at least 0.21 eV, so it is more than one step, and only one of its tops was climbed. In HSE06 the path dips at least 0.21 eV under its start on that side of the top, so the barrier from that dip is higher. In r²SCAN another route's end, with the products placed otherwise, lies 0.07 eV under this one's, so the barrier from there is that much higher.", "HSE06": -1.29, "HISS": -1.49, "r²SCAN": -1.37, "r²SCAN+rVV10": -1.34, "RPBE": -1.08}], "agreement": {"margin": 0.05, "all methods": {"on_each_member's_sign": {"agree": 2, "disagree": 0}, "on_each_pair's_order": {"agree": 1, "disagree": 0}}, "HISS against HSE06": {"on_each_member's_sign": {"agree": 2, "disagree": 0}, "on_each_pair's_order": {"agree": 1, "disagree": 0}, "mean_difference": -0.19, "mean_absolute_difference_as_percent_of_the_mean_size": 15.9, "mean_absolute_difference_in_changes_between_members_as_percent_of_their_mean_size": 10.5}, "r²SCAN against HSE06": {"on_each_member's_sign": {"agree": 2, "disagree": 0}, "on_each_pair's_order": {"agree": 1, "disagree": 0}, "mean_difference": -0.07, "mean_absolute_difference_as_percent_of_the_mean_size": 5.9, "mean_absolute_difference_in_changes_between_members_as_percent_of_their_mean_size": 10.5}, "r²SCAN+rVV10 against HSE06": {"on_each_member's_sign": {"agree": 2, "disagree": 0}, "on_each_pair's_order": {"agree": 1, "disagree": 0}, "mean_difference": -0.035, "mean_absolute_difference_as_percent_of_the_mean_size": 2.9, "mean_absolute_difference_in_changes_between_members_as_percent_of_their_mean_size": 15.8}, "RPBE against HSE06": {"on_each_member's_sign": {"agree": 2, "disagree": 0}, "on_each_pair's_order": {"agree": 1, "disagree": 0}, "mean_difference": 0.235, "mean_absolute_difference_as_percent_of_the_mean_size": 19.7, "mean_absolute_difference_in_changes_between_members_as_percent_of_their_mean_size": 26.3}}}]}